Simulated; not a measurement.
{"formula": "HgZn2O3", "space_group": "Fdd2", "property": "lattice thermal conductivity", "of": {"temperature_K": 600}, "method": {"name": "the phonons' Boltzmann equation with three-phonon, four-phonon and isotope scattering but none by electrons, and wave-like tunnelling between branches, on forces from r²SCAN", "program": "The DFT code, phono3py 4.13 and FourPhonon 1.3, with our own scripts for the force constants", "known_error": "In our tests near 300 K, some in PBEsol, crystals that were too anharmonic for this method or had imaginary modes came out at 0.3 to 4 times the measured value."}, "notes": ["Hg and Zn are ordered here on sites with like surroundings, over which a real sample may mix them at random. The conductivity is the ordered model's. Scattering by disorder is left out, so the disordered alloy's may be several times lower, above all where it mixes unlike masses.", "In r²SCAN the crystal has no gap, or one of under 0.1 eV. Heat that electrons carry, which is most of a good metal's, is left out, and so is their scattering of phonons. In our test, InAs, InSb and black phosphorus, whose calculated gaps are under 0.1 eV, came within 13% of their measured conductivities. Cu, TiC and θ-TaN came within 15% of the lattice's part in published calculations that have that scattering, but W was 4 times as high. Al was about 2 to 3.5 times as high as published even without it. TiN, HfN, TaC and NbC, which were checked for their high values, were 4 to 9 times as high as published lattice parts.", "An element's sites are numbered in the order in which the structure lists them.", "The supercells' electrons are smeared by 0.2 eV, which weakens any anomaly that comes from the Fermi surface.", "Wavevectors q are in the reciprocal axes of the conventional cell.", "The values leave out spin–orbit coupling."], "caution": "Some of these results are doubtful; see the notes after them.", "values": {"conductivity_W_per_m_K": null}, "structure": {"cell": {"a": 6.769, "b": 20.435, "c": 9.324}, "sites": [["Hg", "16b", 0.0091, 0.1715, 0], ["Zn", "8a", 0, 0, 0.4919], ["Zn", "8a", 0, 0, 0.9938], ["Zn", "16b", 0.0004, 0.3364, 0.9938], ["O", "16b", 0.0016, 0.2636, 0.1336], ["O", "16b", 0.0232, 0.4235, 0.6169], ["O", "16b", 0.0276, 0.0816, 0.6054]], "relaxed_in": "r²SCAN", "starting_structure": "a calculated one from the Alexandria database"}, "ground_state": {"method": "r²SCAN", "program": "dft", "energy_above_hull_meV_per_atom": 82, "magnetic_order": "none"}, "notes_on_the_results": {"notes": ["The conductivity isn't settled, since in displacements as large as thermal motion's at 600 K the cubic forces are 34.5% of the harmonic ones, and we trust force constants of the lattice at rest only up to 30%. The fitted force constants give no imaginary phonon.", "Its phonons' widths are on average 8.4% of their frequencies, where we trust this perturbation theory only up to 8%. Without four-phonon scattering, whose calculated rates are unsure once they are so high, the mean width would be 5.0%. The solution itself came to 0.92 W/(m K), as a mean over directions. That and the figures below may be far off, and count as no values. In our tests, crystals that were too anharmonic mostly came out at 0.4 to 0.9 times their measured conductivities, but CuI at 4 times. The force constants were fitted to the forces in 70 randomly displaced supercells, without the long-range forces of Born charges, which need a gap.", "By direction, the solution came to 1.00 W/(m K) along a, 0.85 along b and 0.90 along c.", "The heat capacity is 2.94 MJ/(m³ K). In displacements as large as classical thermal motion's, the cubic forces are 35% of the harmonic ones. The strongest bonds set that figure, which says little of a loosely held atom. Over all the modes, most of which carry little heat, the phonons' widths are on average 8.4% of their frequencies, and would be 5.0% without four-phonon scattering. Four-phonon collisions make 33% of the scattering of those that carry the heat.", "Half of the heat is carried by phonons below 111 cm⁻¹, and nine tenths below 183, in a spectrum that reaches 545 and whose widest gap runs from 238 to 288. Half is carried by free paths of over 2.3 nm, in modes that hold 2.0% of the heat capacity. Half is carried by phonons that are faster than 1.5 km/s, and half by those that live longer than 1.4 ps. These medians follow whichever modes still carry the heat, so more scattering can raise them.", "By frequency, in steps of 25 cm⁻¹ from zero, the shares of the heat are 23, 10, 3, 9, 13, 17, 13, 5 and 2%, with 5% above 225. By branch, counted from the lowest at each wavevector, the first 6 carry 12, 10, 5, 1, 1 and 1%, and the other 66 together 70%.", "These are the 8 modes with the largest shares of the heat on this mesh of 300 wavevectors, each with its number of equivalent wavevectors, its frequency, speed and lifetime, and their joint share: branch 3 at q = (0, 1/3, 0), ×2, 25 cm⁻¹, 4.1 km/s, 9.1 ps, 3.0%; branch 1 at q = (1/5, 1/3, 1/5), ×8, 17 cm⁻¹, 1.8 km/s, 8.2 ps, 2.9%; branch 2 at q = (1/5, 1/3, 1/5), ×8, 25 cm⁻¹, 1.9 km/s, 3.9 ps, 1.5%; branch 1 at q = (1/5, 0, 1/5), ×4, 17 cm⁻¹, 1.4 km/s, 11 ps, 1.3%; branch 1 at q = (1/5, 1/3, 0), ×4, 19 cm⁻¹, 1.6 km/s, 7.8 ps, 1.3%; branch 2 at q = (0, 0, 1/5), ×2, 16 cm⁻¹, 2.0 km/s, 10 ps, 1.2%; branch 2 at q = (0, 1/3, 1/5), ×4, 17 cm⁻¹, 1.8 km/s, 6.7 ps, 1.1%; branch 2 at q = (1/5, 0, 1/5), ×4, 18 cm⁻¹, 1.6 km/s, 6.9 ps, 1.1%. The modes nearest Γ also stand for the longer waves that the mesh misses, so their shares, and those of the lowest frequencies, depend on the mesh. The four-phonon rates are sampled at random, so the lifetime and share of a mode that is scattered mostly that way can be far off.", "It would be 38% higher without four-phonon scattering, 1% higher with one isotope of each element, and 4% higher by relaxation times. Tunnelling between modes gives 50% of it, or 0.45 W/(m K), which is left out of the shares of the heat above. Our own correction for the longest sound waves, which phono3py's mesh samples poorly, gives 3% of the conductivity. In grains of 100 nm, whose walls scatter every phonon, it is 0.89 W/(m K), or 97% as much. That includes 0.45 W/(m K) of tunnelling, which was calculated again with the walls' scattering added to the modes' widths. Of the heat in those grains, tunnelling aside, half is carried below 113 cm⁻¹ and nine tenths below 186, and the lowest three branches carry 25%. With tunnelling, the conductivity within such a grain is 0.98 W/(m K) along a, 0.82 along b and 0.88 along c. Tunnelling isn't calculated again for the mean values without four-phonon scattering and with one isotope of each element, but is held at 0.45 W/(m K).", "By the fitted force constants, the lowest optical mode at Γ is 32 cm⁻¹, moving the atoms mostly along a, with 86% of its kinetic energy on Hg; and the lowest mode of the waves that double the cell, at the zone-boundary point q = (0, 1, 0), is 19 cm⁻¹, moving the atoms mostly along a, with 64% of its kinetic energy on Hg and 26% on Zn (13% on Zn3). Under 40 cm⁻¹ the fit can be off by tens of cm⁻¹, and can hide a weak instability. A mode can be low because its atoms are heavy, so these shares needn't show which atom is held most loosely.", "At 600 K its phonons are strongly damped. Heat then also shifts their frequencies, which is left out, and can change the value by a third or more.", "A separate calculation of its harmonic spectrum, by frozen waves, found no imaginary mode at its own wavevectors.", "The remaining notes are on the crystal's structure and ground state.", "The ground state's bands, in r²SCAN, touch or overlap only slightly, and that functional can close a real gap."]}, "run_times": {"this_property": ["Drawing of randomly displaced supercells: 3 s on 4 vCPUs (Intel Xeon).", "r²SCAN single point, 74 runs: from 25 s (72 atoms, 20 k-points) to 3.3 min (120 atoms, 48 k-points) on 16 vCPUs, summing to 76 min.", "phono3py and FourPhonon, phonon Boltzmann transport with three-phonon scattering and randomly sampled four-phonon processes, after a fit of force constants to given forces (24 atoms, 300 three-phonon q-points): 6.2 min on 16 vCPUs (AMD EPYC).", "Together these used 22 vCPU-hours."]}}